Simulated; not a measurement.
{"formula": "Ti8V2Ir", "space_group": "C2/m", "property": "plasma frequency and Fermi velocity", "method": {"name": "r²SCAN", "program": "The DFT code and BoltzTraP2 26.3.1", "known_error": "In our tests on 28 metals, its plasma frequencies missed the measured ones by 13% in the median and were mostly too high, most of all in the magnets Fe and FeSn, at 1.7 and 2.6 times the measured."}, "notes": ["BoltzTraP2 interpolated the bands from 3345 irreducible k-points. The sums over the Fermi surface are at 300 K, without spin–orbit coupling. The plasma frequency is Drude's, unscreened. All electrons are taken to have one mean free path λ, which isn't calculated. Correlations that make electrons heavier are left out.", "These are the figures of the magnetic order that is given, and can change much with that order.", "The remaining notes are on the crystal's structure and ground state.", "r²SCAN can give a metal moments that are too large, or that the real one lacks, and can choose the wrong order."], "structure": {"cell": {"a": 15.012, "b": 4.458, "c": 5.336, "beta": 90.86}, "sites": [["Ti", "4i", 0.0859, 0, 0.4263], ["Ti", "4i", 0.1763, 0, 0.9067], ["Ti", "4i", 0.3548, 0, 0.7864], ["Ti", "4i", 0.4551, 0, 0.2657], ["V", "4i", 0.2695, 0, 0.3518], ["Ir", "2a", 0, 0, 0]], "relaxed_in": "r²SCAN", "starting_structure": "a calculated one from the Alexandria database"}, "values": {"plasma_frequency_eV": 2.31, "rms_fermi_velocity_1e5_m_per_s": 2.1, "resistivity_times_mean_free_path_1e-16_ohm_m2": 21.3, "lowest_plasma_frequency_eV": 2.07, "highest_plasma_frequency_eV": 2.55, "resistivity_times_mean_free_path_along_best_axis_1e-16_ohm_m2": 17.6, "resistivity_times_mean_free_path_along_worst_axis_1e-16_ohm_m2": 26.0}, "ground_state": {"method": "r²SCAN", "program": "dft", "energy_above_hull_meV_per_atom": 13, "magnetic_order": "antiferromagnetic"}, "notes_on_the_results": {"notes": ["The plasma frequency is 2.55 eV along b, 2.30 at 2° from the normal to the bc plane and 2.07 at 2° from c, with a root mean square of 2.31. On their own k-mesh, these sums have 0.76 states per eV and atom at the Fermi level.", "The resistivity times λ is 17.6 × 10⁻¹⁶ Ω m² along b, 21.9 at 3° from a and 26.0 at 3° from the normal to the ab plane, with a harmonic mean of 21.3."]}, "run_times": {"this_property": ["r²SCAN single point with band energies, 22 runs (22 atoms, 288 k-points, spin-polarised): from 93 s (bands at 64 k-points) to 3.4 min (bands at 320 k-points) on 16 vCPUs (AMD EPYC), summing to 52 min.", "BoltzTraP2, band interpolation and Boltzmann transport, 4 runs (22 atoms): from 5 s (32 bands, 64 irreducible k-points) to 14 s (34 bands, 1,132 irreducible k-points) on 4 vCPUs (AMD EPYC), summing to 31 s.", "BoltzTraP2, band interpolation and Boltzmann transport (22 atoms, 34 bands, 3,345 irreducible k-points): 38 s on 32 vCPUs (Intel Xeon).", "Together these used 14 vCPU-hours."]}}